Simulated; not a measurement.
{"formula": "ZnIn2GeN4", "space_group": "I-42m", "property": "spin–orbit splittings at the band edges", "method": {"name": "r²SCAN with spin–orbit coupling", "program": "dft", "known_error": "In our tests on 11 semiconductors with no atom heavier than tellurium, r²SCAN's split-off energies were typically 5% under the measured ones (in Carrier and Wei, arXiv:cond-mat/0403409), while its gaps are usually too narrow, and its spin splittings have had only one test against measurement (Sakano et al., arXiv:1205.3005)."}, "notes": ["The bands, and so the gap, were made self-consistent with spin–orbit coupling, with no atom moved."], "structure": {"cell": {"a": 4.774, "c": 9.396}, "sites": [["Zn", "2a", 0, 0, 0], ["In", "4d", 0, 0.5, 0.25], ["Ge", "2b", 0, 0, 0.5], ["N", "8i", 0.2318, 0.2318, 0.3896]], "relaxed_in": "r²SCAN", "starting_structure": "a calculated one from the Alexandria database"}, "values": {"r²SCAN_gap_without_the_coupling_eV": 0.77, "r²SCAN_gap_with_the_coupling_eV": 0.77, "valence_top_at": "Γ", "conduction_bottom_at": "Γ", "valence_spin_splitting_meV": 0, "conduction_spin_splitting_meV": 0, "conduction_spin_splitting_coefficient_α_eV_Å": "under 0.05"}, "ground_state": {"method": "r²SCAN", "program": "dft", "energy_above_hull_meV_per_atom": 47, "magnetic_order": "none"}, "notes_on_the_results": {"notes": ["Without the coupling, the valence edge at Γ has three levels within 136 meV. With it, the second pair of levels there lies under 1 meV lower than the first, and the third 137 meV lower. The closest fit to one threefold level has a split-off energy of under 1 meV. That doesn't count as a value, since unrelated levels can fit so small an energy by chance.", "Without the coupling, the conduction edge isn't a threefold level that lies clear of the other bands, so it gets no split-off energy.", "Spins at the valence edge: the band's two branches lie within 1 meV of each other. At Γ the level is fourfold, or nearly, so no one linear coefficient describes it.", "Spins at the conduction edge: the band's two branches lie within 1 meV of each other. Near Γ they have no splitting that is linear in k, or one with a coefficient under 0.05 eV Å. The fit gives about 0.006, which is too small to be resolved here.", "The remaining notes are on the crystal's structure and ground state.", "At its size, the gap in r²SCAN is typically 20 to 40% too narrow, by our tests, and can be under half the real one."]}, "run_times": {"this_property": ["r²SCAN+SOC single point with band energies (8 atoms, 128 k-points, with a search for the band edges over many further k-points): 14 s on 16 vCPUs (AMD EPYC)."]}}